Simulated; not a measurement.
{"formula": "Ba2Cu4BiSb3", "space_group": "P-4m2", "property": "Mössbauer parameters", "of": {"nucleus": "121Sb"}, "method": {"name": "r²SCAN", "program": "dft", "known_error": "In our tests its isomer shifts missed 16 measured ones by 0.5 mm/s on average, and its quadrupole couplings missed 83 measured ones of various elements, three of them Sb's, by 10% in the median."}, "notes": ["The parameters are for atoms at rest. Velocities are for the γ ray of 37.13 keV. The coupling is eQVzz, for the ground level's tabulated quadrupole moment Q of −543 mb (Stone, IAEA, INDC(NDS)-0833, 2021). A site's number counts its element's sites in the structure's order.", "The isomer shift is against InSb, from the density at the nucleus by a straight line that is fitted to the measured shifts of 16 sites. In our tests that line put InSb itself at +0.47 mm/s, and not at zero. How well it ranks similar crystals hasn't been tested.", "Spin–orbit coupling is left out, which can move the gradients at and beside Bi and Sb. In our tests it moved some heavy elements' by next to nothing, and Bi's in Bi₂Se₃ by over half."], "caution": "Some of these results are doubtful; see the notes after them.", "values": {"sites": {"Sb1": {"isomer_shift_mm_per_s": -1.09, "quadrupole_coupling_mm_per_s": 12.19, "Vzz_1e21_V_per_m2": -27.8, "asymmetry": 0, "Vzz_axis": "along c"}, "Sb2": {"isomer_shift_mm_per_s": 1.46, "quadrupole_coupling_mm_per_s": -0.97, "Vzz_1e21_V_per_m2": 2.21, "asymmetry": 0.11, "Vzz_axis": "along c (towards a neighbouring Cu)"}}, "mean_isomer_shift_mm_per_s": 0.61}, "structure": {"cell": {"a": 4.722, "c": 10.813}, "sites": [["Ba", "2g", 0, 0.5, 0.2348], ["Cu", "1a", 0, 0, 0], ["Cu", "1b", 0.5, 0.5, 0], ["Cu", "2g", 0, 0.5, 0.6334], ["Bi", "1c", 0.5, 0.5, 0.5], ["Sb", "1d", 0, 0, 0.5], ["Sb", "2g", 0, 0.5, 0.8763]], "relaxed_in": "r²SCAN", "starting_structure": "a calculated one from the Alexandria database"}, "ground_state": {"method": "r²SCAN", "program": "dft", "energy_above_hull_meV_per_atom": 17, "magnetic_order": "none"}, "notes_on_the_results": {"notes": ["At Sb2, a coarser mesh of k-points changes the quadrupole coupling by 0.10 mm/s.", "By Löwdin's projections, Sb1's valence shell holds 1.71 s and 3.61 p electrons, of which the p orbital along the axis of Vzz holds 1.40 electrons, and the two across it 1.11 each on average; Sb2's valence shell holds 1.57 s and 3.99 p electrons, of which the p orbital along the axis of Vzz holds 1.33 electrons, and the two across it 1.33 each on average. These counts move charge from anions to cations, so they compare only between sites with like neighbours, and to about 0.03 electron. In our tests such counts followed large changes of a gradient, but not always those of about 10%. In a few test crystals an s electron was worth about −19 mm/s of shift, and a p electron +1."]}, "run_times": {"this_property": ["r²SCAN single point with electric field gradients (10 atoms, 1,620 k-points): 37 s on 16 vCPUs (AMD EPYC).", "r²SCAN single point with electric field gradients (10 atoms, 768 k-points): 91 s on 4 vCPUs (AMD EPYC).", "r²SCAN single point (10 atoms, 384 k-points): 62 s on 4 vCPUs (AMD EPYC).", "Together these used 20 vCPU-minutes."]}}